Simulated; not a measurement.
{"formula": "MgMoN2", "space_group": "P6_3/mmc", "property": "spin–orbit splittings at the band edges", "method": {"name": "r²SCAN with spin–orbit coupling", "program": "dft", "known_error": "In our tests on 11 semiconductors with no atom heavier than tellurium, r²SCAN's split-off energies were typically 5% under the measured ones (in Carrier and Wei, arXiv:cond-mat/0403409), while its gaps are usually too narrow, and its spin splittings have had only one test against measurement (Sakano et al., arXiv:1205.3005)."}, "notes": ["The bands, and so the gap, were made self-consistent with spin–orbit coupling, with no atom moved.", "The crystal has an inversion, which with time reversal keeps every level twofold, so no band's spins are split."], "values": {"r²SCAN_gap_without_the_coupling_eV": 0.84, "r²SCAN_gap_with_the_coupling_eV": 0.84, "valence_top_at": "Γ", "conduction_bottom_at": "K", "valence_spin_splitting_meV": 0, "valence_spin_splitting_coefficient_α_eV_Å": 0, "conduction_spin_splitting_meV": 0, "conduction_spin_splitting_coefficient_α_eV_Å": 0}, "structure": {"cell": {"a": 2.909, "c": 10.527}, "sites": [["Mg", "2a", 0, 0, 0], ["Mo", "2c", "1/3", "2/3", 0.25], ["N", "4f", "1/3", "2/3", 0.6275]], "relaxed_in": "r²SCAN", "starting_structure": "a measured one from the Crystallography Open Database"}, "ground_state": {"method": "r²SCAN", "program": "dft", "energy_above_hull_meV_per_atom": 0, "magnetic_order": "none"}, "notes_on_the_results": {"notes": ["Without the coupling, neither edge is a threefold level that lies clear of the other bands, so no split-off energy is given.", "The remaining notes are on the crystal's structure and ground state.", "At its size, the gap in r²SCAN is typically 20 to 40% too narrow, by our tests, and can be under half the real one."]}, "run_times": {"this_property": ["r²SCAN+SOC single point with band energies (8 atoms, 243 k-points, with a search for the band edges): 13 s on 16 vCPUs (AMD EPYC)."]}}